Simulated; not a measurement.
{"formula": "Fr2P3", "space_group": "Fmmm", "property": "refractive index and optical absorption", "method": {"name": "r²SCAN+rVV10 by independent particles, moved to HSE06's gap, without excitons, local fields, phonons or spin–orbit coupling", "program": "dft", "known_error": "In our tests on 54 crystals with direct gaps over 1.2 eV, it missed the refractive index measured below the gap by 3% on average, while Abbe numbers were about a quarter too high, and absorption near the edge was often only half the measured."}, "notes": ["Local fields, which are strong in a molecule or a molecular ion, would lower the index most along its bonds, and can halve the birefringence.", "The onsets share the error of HSE06's gap. In our tests on 150 semiconductors to which it gave 1 to 4 eV, HSE06 missed the measured gap by 0.3 eV on average, and was up to about 1 eV too narrow in ionic ones.", "Coordinates of k are in the reciprocal axes of the conventional cell.", "The remaining notes are on the crystal's structure and ground state.", "Nearly all the compounds of Fr from which the hull is built are copies of like elements' compounds, so a missing competing phase is likelier than usual."], "caution": "The crystal's structure or ground state is in some doubt; see the notes after the results.", "structure": {"cell": {"a": 9.55, "b": 10.189, "c": 15.083}, "sites": [["Fr", "8f", 0.25, 0.25, 0.25], ["Fr", "8h", 0, 0.2106, 0], ["P", "8i", 0, 0, 0.3564], ["P", "16n", 0.1944, 0, 0.4287]], "relaxed_in": "r²SCAN+rVV10", "starting_structure": "a guess, made by putting other elements into another crystal's structure, with its cell estimated from like compounds, by learned potentials and a fit to DFT's volumes"}, "values": {"refractive_index_at_long_wavelengths": 2.46, "electronic_permittivity": 6.04, "refractive_index_at_589_nm": 3.44, "refractive_index_at_589_nm_by_polarisation": {"along a": 3.51, "along b": 2.33, "along c": 4.42}, "birefringence_at_long_wavelengths": 0.519, "birefringence_at_589_nm": 2.085, "abbe_number": null, "onset_of_direct_absorption_at_1_per_μm_eV": 1.84, "onset_above_band_gap_eV": 0.47, "onset_of_direct_absorption_at_10_per_μm_eV": 2.02, "direct_absorption_at_589_nm_per_μm": 19, "efficiency_of_an_ideal_solar_cell_0.5_μm_thick_by_direct_absorption_percent": 20.7}, "ground_state": {"method": "r²SCAN+rVV10", "program": "dft", "energy_above_hull_meV_per_atom": 0, "magnetic_order": "none"}, "notes_on_the_results": {"notes": ["Every transition is moved up by 0.40 eV, which makes the least direct gap 1.36 eV, as in HSE06. That is also its band gap.", "The transition across r²SCAN+rVV10's least direct gap, at the zone-boundary point k = (0, 1, 0), is weak: its Kane energy 2|p|²/m is 0.11 eV, as a mean over polarisations (0.00 along a, 0.32 along b and 0.00 along c). The first transition at that point whose mean Kane energy is 1 eV or more lies 2.43 eV higher.", "Direct absorption that is under 1 per μm, but can still matter in a thick piece, begins at the least direct gap of 1.36 eV.", "Some polarisation reaches 1 per μm at 1.83 eV, and at 1.99 eV all of them do, a spread of 0.17 eV. By axis, it is first reached at 1.83 eV along a, 1.97 eV along b and 1.99 eV along c.", "Up to 8 eV, the mean ε₂, smoothed by 0.1 eV, has peaks of 7.8 at 2.3 eV, 6.3 at 4.6 eV and 8.1 at 5.7 eV.", "Light of 589 nm lies above the direct gap, so the index there is the real part of a complex one, which we haven't tested and which can change fast with the wavelength. The mean index doesn't rise from 656 nm to 486, where it is 3.23 and 1.76, so it has no Abbe number.", "Sunlight (AM1.5G) offers 34.2 mA/cm² above the band gap of 1.36 eV, of which a film 500 nm thick on a mirror, with no reflection at its front, absorbs 21.3. With only the radiative loss of a perfect absorber with that gap, a film's efficiency would be 20.7%.", "The remaining notes are on the crystal's structure and ground state.", "At its size, the gap in r²SCAN+rVV10 is typically 20 to 40% too narrow, by our tests, and can be under half the real one."]}, "run_times": {"this_property": ["HSE06 single point with band energies (10 atoms, 45 k-points, bands at 5 k-points): 34 s on 32 vCPUs (Intel Xeon).", "r²SCAN+rVV10 single point with independent-particle optics, 2 runs (10 atoms, 96 k-points): 79 s (1 k-point for the optics, 18 empty bands) and 14 min (63 empty bands, k·p interpolation between the k-points) on 4 vCPUs (Intel Xeon).", "Together these used 79 vCPU-minutes."]}}